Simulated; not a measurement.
{"formula": "ScGa7N8", "space_group": "Cm", "property": "doping limits", "method": {"name": "r²SCAN supercells of the charged native defects, at one k-point, corrected for their size, and set against HSE06's band edges, with the energies of some that come near setting a limit from a larger supercell of 128 atoms", "program": "VASP 6.6.1, with our DFT code for the band edges and the permittivity, and pydefect 0.10.1 for the correction", "known_error": "Where two crystals' limits differed by 0.75 eV or more, the one with the lower value had reached the higher measured carrier density in 26 of 26 p-type pairs, mostly against three oxides, and 36 of 47 n-type ones, and in wide gaps the limits can be too hopeful by 0.7 eV or more."}, "notes": ["The limits are from vacancies of Sc, Ga and N; interstitial Sc, Ga and N; the antisites N on Sc, N on Ga, Sc on N, Ga on N and Ga on Sc. Of the sites of Ga and N, only three each were calculated. Net charges are in brackets, with any spin. With its electrons paired, each is taken at its usual charges, or, if it has none, at growing charges of both signs, up to one that is too great for it, and beyond 4 only as far as its ions' full charges lead. Unpaired electrons are tried where one of those states has a level for them. A listed state needn't be the defect's stable one anywhere in the gap, and at a high charge may include carriers that the host traps beside it. The supercell has 64 atoms, and its images lie 10.0 Å apart. There, at one mean-value k-point, away from Γ, VASP relaxed 312 defect structures with PBEsol, and then, with r²SCAN, each defect's best at each charge that it held. A relaxation stops, often at its first step in the second functional, once it is predicted to gain under 4 meV more in the first or 8 meV in the second, and that gain is counted. One that runs out of steps may have up to 50 meV left. The size correction (after Kumagai and Oba) uses a static permittivity of 10.1 to 11.2 by axis.", "A limit is the Fermi level at which the first of these native defects costs nothing, and says nothing of whether a dopant dissolves or is shallow.", "The remaining notes are on the crystal's structure and ground state.", "The gap in r²SCAN is typically 20 to 30% too narrow, by our tests."], "caution": "Some of these results are doubtful; see the notes after them.", "values": {"host_band_gap_eV": 3.38, "p_type_limit_above_valence_band_eV": 0.63, "n_type_limit_below_conduction_band_eV": -0.93, "growth_for_these_limits": "the best for each doping"}, "structure": {"cell": {"a": 10.434, "b": 6.445, "c": 7.64, "beta": 133}, "sites": [["Sc", "2a", 0, 0, 0], ["Ga", "2a", 0.0884, 0, 0.6671], ["Ga", "2a", 0.504, 0, 0.0043], ["Ga", "2a", 0.5812, 0, 0.6645], ["Ga", "4b", 0.2518, 0.2526, 0.5012], ["Ga", "4b", 0.338, 0.248, 0.1709], ["N", "2a", 0.1984, 0, 0.9997], ["N", "2a", 0.2771, 0, 0.6679], ["N", "2a", 0.6937, 0, 0.0023], ["N", "2a", 0.7623, 0, 0.6538], ["N", "4b", 0.027, 0.2599, 0.1763], ["N", "4b", 0.4406, 0.2518, 0.5021]], "relaxed_in": "r²SCAN", "starting_structure": "an ordered model of a disordered alloy, made by putting other elements into a structure from the Materials Project or the Crystallography Open Database and relaxing it with the learned potential PET-OMat"}, "ground_state": {"method": "r²SCAN", "program": "our DFT code", "energy_above_hull_meV_per_atom": 71, "magnetic_order": "none"}, "notes_on_the_results": {"notes": ["Aligned by the mean electrostatic potential, HSE06's valence-band top lies 0.53 eV below r²SCAN's, and its conduction-band bottom 0.28 eV above r²SCAN's, whose gap is 2.56 eV with the supercell's settings. The chemical potentials are bounded by the crystal's competing phases, calculated in our DFT code with r²SCAN at 0 K, and by N₂ at 1000 K and 1 bar, with free energies from CODATA and the NIST-JANAF tables. Any lower form of its own formula is ignored. These energies put the crystal 71 meV per atom above its competing phases of other formulas, so it is taken as level with them, which narrows the chemical potentials' range or fixes them. No growth is in equilibrium with so unstable a crystal. Its own atoms' chemical potentials are on average 0.07 eV higher than those that are used, and one element's may be many times that, which could shift a limit either way.", "With r²SCAN, VASP also relaxed the defects that come within 0.2 eV of setting a limit in a larger supercell, of 128 atoms whose images lie 12.3 Å apart, and corrected them likewise. That changed their energies by +0.13 eV for the N vacancy (3+), +0.21 eV for the N vacancy (2+, spin 1/2), −0.08 eV for the Sc vacancy (3−), +0.13 eV for the Ga vacancy (3−) and +0.27 eV for the N vacancy (3−). The results include those changes, while the structures and the other defects' energies are the first cell's. The first cell alone gave a p-type limit of 0.67 eV and an n-type limit of −0.96 eV. In our tests, doubling the cell once more moved such defects' pinning levels by 0.03 eV on average, either way, and by 0.16 at most.", "p-type limit: 0.63 eV, counted from the valence-band top into the gap. With the Fermi level there, the N vacancy (3+) costs nothing. This is with chemical potentials, counted from the elements at 0 K, of −3.33 eV for Sc, −0.28 eV for Ga and −1.03 eV for N, in equilibrium with N₂ gas at 1000 K and 1 bar, solid GaN from the Materials Project and solid ScN from the Materials Project.", "In that growth, with the Fermi level at the valence-band top, the formation energies, in the order in which the donors would pin it, are −1.88 eV for the N vacancy (3+), −0.82 eV for the N vacancy (2+, spin 1/2), −1.58 eV for Ga on N (4+), −0.33 eV for the N vacancy (+), −1.03 eV for Ga on N (5+, spin 1/2), −0.55 eV for interstitial Ga (3+), −0.48 eV for Sc on N (4+), −0.56 eV for Sc on N (5+, spin 1/2), −0.19 eV for interstitial Sc (3+), −0.28 eV for Sc on N (6+), −0.28 eV for Ga on N (6+), 0.02 eV for Ga on N (3+, spin 1/2), 1.05 eV for Sc on N (3+, spin 1/2), 1.41 eV for Ga on N (2+), 1.75 eV for interstitial Ga (2+, spin 1/2), 2.95 eV for interstitial N (3+), 2.47 eV for interstitial N (2+, spin 1/2), 4.15 eV for N on Ga (3+, spin 1/2), 3.04 eV for interstitial Sc (2+, spin 1/2), 3.17 eV for Sc on N (2+), 4.28 eV for N on Sc (2+), 4.71 eV for N on Ga (2+), 3.13 eV for interstitial N (+, spin 1), 3.32 eV for Ga on N (+, spin 1/2), 3.82 eV for interstitial Ga (+), 5.35 eV for N on Sc (+, spin 1/2), 6.01 eV for Sc on N (+, spin 1/2) and 6.08 eV for N on Ga (+, spin 1/2). Where a defect costs more at a greater charge, by these energies it never takes that charge with the Fermi level in the gap. Around the N vacancy (3+), its 4 nearest Ga (at first 1.98 Å away) move by 0.4 to 0.7 Å outwards.", "n-type limit: −0.93 eV, counted from the conduction-band bottom into the gap, and so inside the band. Only with the Fermi level there would the Sc vacancy (3−) cost nothing. This is with chemical potentials, counted from the elements at 0 K, of −3.05 eV for Sc, 0.00 eV for Ga and −1.31 eV for N, in equilibrium with elemental Ga, solid GaN from the Materials Project and solid ScN from the Materials Project.", "In that growth, with the Fermi level at the conduction-band bottom, the formation energies, in the order in which the acceptors would pin it, are 2.79 eV for the Sc vacancy (3−), 3.25 eV for the Ga vacancy (3−), 3.41 eV for the N vacancy (3−), 2.32 eV for the N vacancy (2−, spin 1/2), 3.49 eV for Ga on N (2−), 3.63 eV for the Sc vacancy (2−, spin 1/2), 5.50 eV for interstitial N (3−), 11.62 eV for N on Ga (6−), 2.03 eV for the N vacancy (−), 10.14 eV for N on Ga (5−, spin 1/2), 8.14 eV for N on Ga (4−), 4.15 eV for the Ga vacancy (2−, spin 1/2), 8.51 eV for N on Sc (4−), 7.11 eV for N on Ga (3−, spin 1/2), 7.26 eV for N on Sc (3−, spin 1/2), 5.34 eV for interstitial N (2−, spin 1/2), 14.73 eV for Sc on N (4−), 3.85 eV for Ga on N (−, spin 1/2), 7.75 eV for N on Ga (2−), 7.79 eV for N on Sc (2−), 7.90 eV for Sc on N (2−), 4.11 eV for interstitial N (−), 12.97 eV for Sc on N (3−, spin 1/2), 7.32 eV for N on Ga (−, spin 1/2), 7.34 eV for N on Sc (−, spin 1/2) and 7.92 eV for Sc on N (−, spin 1/2). Where a defect costs more at a greater charge, by these energies it never takes that charge with the Fermi level in the gap. Around the Sc vacancy (3−), its 4 nearest N (at first 2.04 to 2.07 Å away) move about 0.05 Å outwards.", "HSE06 often falls short in a gap this wide. DD-RSH-CAM, a hybrid whose exact exchange follows the crystal's screening in r²SCAN, puts the band edges 3.8 eV apart, by our DFT code and without spin–orbit coupling. With its edges in place of HSE06's, the same defects would give a p-type limit of 0.96 eV and an n-type limit of −0.89 eV. In our tests on four oxides and nitrides, published n-type limits lay within about 0.2 eV of DD-RSH-CAM's, and three p-type ones between the two hybrids'.", "N on Sc (4+), N on Sc (3+) and N on Ga (4+) are left out, since each doesn't hold that charge here, and takes electrons from the valence band or from distant atoms. N on Sc (6−), N on Sc (5−), Ga on N (4−), Ga on N (3−), Ga on Sc (2−) and Ga on Sc (−) are left out, since each doesn't hold that charge here, and gives electrons to the conduction band or to distant atoms. Whether a defect holds a charge was tested only in PBEsol or r²SCAN, so a state that is left out might be held with the Fermi level between r²SCAN's band edge and HSE06's. The n-type limit lies beyond r²SCAN's own band edge, so such a state could pin the Fermi level sooner. A hole or an electron in a wide orbital that is made of a band's own states is taken to move with that band's edge from r²SCAN to HSE06. The formation energies above include that change, which is 0.28 eV for interstitial Sc (2+, spin 1/2). Far inside a band, a charge state that wasn't calculated can form first. So may one that the defect doesn't hold at the band's edge. Such a limit can therefore be too hopeful, by up to about 1 eV."]}, "run_times": {"this_property": ["Our DFT code, r²SCAN single point (16 atoms, 45 k-points): 11 s on 4 vCPUs (Intel Xeon 6975P-C).", "Our DFT code, HSE06 single point with band energies (16 atoms, 45 k-points, bands at 5 k-points): 92 s on 16 vCPUs (AMD EPYC).", "Our DFT code, r²SCAN single point with band energies (16 atoms, 100 k-points, bands at 4 k-points): 21 s on 4 vCPUs (AMD EPYC).", "Our DFT code, r²SCAN DFPT Γ-point phonons, permittivity and Born charges with their ground state (16 atoms, 96 k-points, further k-points of its own for the field's response): 2.6 min on 4 vCPUs (AMD EPYC 9R45).", "pydefect, finite-size charge corrections, 372 runs: 1 to 4 s each on 4 vCPUs, summing to 14 min.", "Our DFT code, r²SCAN DFPT permittivity and Born charges with their ground state (16 atoms, 96 k-points, further k-points of its own for the field's response): 75 s on 4 vCPUs (AMD EPYC 9R45).", "Our DFT code, RPA@r²SCAN dielectric matrix at one q-point with its ground state (16 atoms, 3 k-points, 784 empty bands, 150 eV screening cutoff): 13 s on 16 vCPUs (AMD EPYC).", "Our DFT code, DD-RSH-CAM single point (16 atoms, 45 k-points): 45 s on 16 vCPUs (AMD EPYC).", "Our DFT code, DD-RSH-CAM's screened stand-in single point with band energies (16 atoms, 45 k-points, bands at 5 k-points): 69 s on 16 vCPUs (AMD EPYC).", "Its runs, timed or not, include those on the perfect crystal, and any on an element, but not those behind its hull of competing phases."]}}